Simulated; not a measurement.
{"formula": "Y2NiPd", "space_group": "Pmc2_1", "property": "relaxed structure and formation energy", "method": {"name": "r²SCAN", "program": "dft", "known_error": "On alloys and other crystals with few anions or none in our tests, it missed measured formation enthalpies by 0.05 eV per atom and volumes by 1.5% on average. Its competing phases and elements may have used any of our builds. Put on one zero, their energies agreed within 0.13 meV per atom in nine of ten, but about one magnetic run in fifty ended in another state."}, "notes": ["A learned potential took the relaxation's first steps, and DFT finished it. No distortion of lower symmetry was looked for, except any that an order of spins or orbitals brings, so the crystal may be unstable against one.", "The hull is built from a list of measured and predicted phases of these elements, in the same method. Most of those were relaxed by a learned potential and then loosely by DFT, which in a few left the potential's cell as it was.", "In our tests the cohesive energies of 22 transition metals missed by 0.4 eV per atom on average, and a compound carries its elements' errors in proportion.", "The states at the Fermi level are averaged over about 0.1 eV.", "A label such as Y1 counts that element's sites, in the structure's order.", "The formation energy is relative to hcp Y (ferromagnetic in r²SCAN, unlike the real metal; the moments lower that metal by about 40 meV per Y atom), ferromagnetic fcc Ni and fcc Pd (ferromagnetic in r²SCAN, unlike the real metal; the moments lower that metal by about 10 meV per Pd atom)."], "structure": {"cell": {"a": 4.379, "b": 5.488, "c": 7.056}, "sites": [["Y", "2a", 0, 0.1191, 0], ["Y", "2b", 0.5, 0.3913, 0.364], ["Ni", "2a", 0, 0.3892, 0.6407], ["Pd", "2b", 0.5, 0.1124, 0.7174]], "relaxed_in": "r²SCAN", "before_relaxation": {"source": "a calculated one from the Open Quantum Materials Database", "space_group": "Pmc2_1", "cell": {"a": 4.442, "b": 5.522, "c": 7.025}, "sites": [["Y", "2a", 0, 0.1147, 0], ["Y", "2b", 0.5, 0.3951, 0.3648], ["Ni", "2a", 0, 0.3937, 0.6413], ["Pd", "2b", 0.5, 0.1084, 0.7171]]}}, "values": {"formation_energy_eV_per_atom": -0.629, "energy_above_hull_meV_per_atom": 18, "cohesive_energy_eV_per_atom": 4.88, "band_gap_eV": 0.0, "states_at_fermi_level_per_eV_per_atom": 0.71, "unenhanced_sommerfeld_coefficient_mJ_per_K2_per_mol_of_atoms": 1.67, "density_g_per_cm3": 6.72, "volume_Å3_per_atom": 21.2, "magnetic_order": "none", "dimensions_of_bonding": 3, "is_polar": true, "nearest_neighbours_Å": {"Ni–Pd": 2.72, "Y–Ni": 2.88, "Y–Pd": 2.91}, "neighbours": {"Y1": "3 Ni (1 at 2.88, 1 at 2.94 and 1 at 2.96 Å), 4 Pd at 2.96 Å and 8 Y at 3.60 to 3.76 Å", "Y2": "3 Pd (1 at 2.91, 1 at 2.93 and 1 at 2.95 Å), 4 Ni (2 at 2.93 and 2 at 2.95 Å) and 8 Y at 3.60 to 3.72 Å", "Ni": "2 Pd at 2.72 Å and 7 Y at 2.88 to 2.96 Å", "Pd": "2 Ni at 2.72 Å and 7 Y at 2.91 to 2.96 Å"}, "shortest_distances_of_other_pairs_Å": {"Ni–Ni": 3.73, "Pd–Pd": 3.74}, "lowest_mixture_of_other_formulas": [{"formula": "YNi", "space_group": "Pnma", "share_of_atoms": 0.5, "formation_energy_eV_per_atom": -0.374, "structure_is_from": "the Materials Project"}, {"formula": "YPd", "space_group": "Cmcm", "share_of_atoms": 0.5, "formation_energy_eV_per_atom": -0.921, "structure_is_from": "the Materials Project"}], "energy_above_that_mixture_meV_per_atom": 18}, "notes_on_the_results": {"notes": ["Another structure of this formula, one from OQMD in space group P2_1/m, lies 7 meV per atom below the crystal. That structure has a formation energy of −0.636 eV per atom and 21.2 Å³ per atom, and is listed with 8 atoms in its primitive cell. On its own mesh of k-points, that structure's gap is zero in r²SCAN.", "No lower state came from starting with parallel or opposed spins."]}, "run_times": {"relaxation_and_ground_state": ["The learned potential PET-OMat, first guess at the structure, which DFT may not use (8 atoms): 10 s on 4 vCPUs (AMD EPYC).", "r²SCAN single point, 10 runs (8 atoms): from 14 s (200 k-points, light settings) to 37 s (200 k-points, spin-polarised, light settings) on 4 vCPUs (AMD EPYC), summing to 4.3 min.", "r²SCAN single point, 2 runs (16 atoms, 96 k-points, spin-polarised, light settings): 19 s each on 16 vCPUs (AMD EPYC).", "r²SCAN relaxation (8 atoms, 240 k-points, 5 steps): 14 s on 16 vCPUs (AMD EPYC).", "r²SCAN single point with band energies (8 atoms, 280 k-points, bands at 240 k-points): 13 s on 16 vCPUs (AMD EPYC).", "Together these used 35 vCPU-minutes."]}}